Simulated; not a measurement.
{"formula": "ZrS2", "space_group": "P6_3mc", "property": "point defect", "of": {"defect": "Sc on Zr's site"}, "method": {"name": "HSE06 supercell at one k-point, with the atoms held where r²SCAN+rVV10 left them after a search in PBEsol, and corrected for its size", "program": "VASP 6.6.1, with our DFT code for the band gap and the permittivities, and pydefect 0.10.1 for the correction", "known_error": "Only two deep acceptors' levels were checked, which were 0.06 and 0.13 eV deeper than measured; it binds localised holes less deeply than our study in r²SCAN, by up to 2 eV in the widest gaps."}, "notes": ["Charges from +1 to −1 were calculated, in a supercell of 54 atoms whose images lie 11.0 Å apart. There, at one mean-value k-point, away from Γ, VASP relaxed nine defect structures with PBEsol, and then, with r²SCAN+rVV10, the best at each charge that the defect held. A relaxation stops, often at its first step in the second functional, once it is predicted to gain under 4 meV more in the first or 8 meV in the second, and that gain is counted. One that runs out of steps may have up to 50 meV left. The size correction (after Kumagai and Oba) uses a static permittivity of 5 to 43 by axis.", "Where Sc has a partly filled d or f shell, its levels are less sure, since its structures and spins come from semilocal functionals, and a hybrid too can misplace such a shell.", "This Sc has no valence electron left to give once the defect's charge is −1, so at +1 the further holes are on the host's atoms. Only the nearest neighbours are listed, so longer bonds may be left out.", "The remaining notes are on the crystal's structure and ground state.", "The gap in r²SCAN+rVV10 is typically 20 to 30% too narrow, by our tests."], "caution": "Some of these results are doubtful; see the notes after them.", "structure": {"cell": {"a": 3.677, "c": 11.854}, "sites": [["Zr", "2b", "1/3", "2/3", 0], ["S", "2a", 0, 0, 0.1216], ["S", "2b", "1/3", "2/3", 0.3785]], "relaxed_in": "r²SCAN+rVV10", "starting_structure": "a calculated one from the Open Quantum Materials Database"}, "values": {"host_band_gap_eV": 1.78, "stable_charges": [1, -1], "further_charges_may_be_stable": true, "transition_levels": [{"charges": "+1/-1", "above_valence_band_eV": 0.04, "below_conduction_band_eV": 1.75}]}, "ground_state": {"method": "r²SCAN+rVV10", "program": "our DFT code", "energy_above_hull_meV_per_atom": 0, "magnetic_order": "none"}, "notes_on_the_results": {"notes": ["VASP then ran HSE06 on three of the defect's structures and on the perfect cell, with the atoms held. Those are the states that were stable in r²SCAN or might become so, with any other spin that lay lowest in PBEsol but that neither of the two could hold, and the hybrid hasn't tested any other charge. The valence-band top is the perfect cell's highest level, moved by r²SCAN's step from its k-point to the true top, and the gap of 1.8 eV is HSE06's by our DFT code.", "As the Fermi level rises through the gap, the defect's charge goes from +1 to −1. (+1/−1) lies 0.04 eV above the valence-band top and 1.75 eV below the conduction-band bottom. It takes more than one electron at once, but there the charge 0 lies 0.01 eV higher by a hydrogen-like estimate, so near that a negative U isn't shown.", "Counting from the valence-band top, the study from r²SCAN+rVV10's energies, in the same gap, has (0/−1) at 0.03 eV. That study's energy at a charge of 0 isn't plain r²SCAN's, whose self-interaction tends to spread a carrier. The trapped hole's energy is taken from its orbital, as calculated in the same structure without that carrier.", "At a charge of −1, it has 6 S at 2.58 Å, where Zr had 6 S at 2.57 Å. At a charge of +1, it has 6 S at 2.46 to 2.62 Å, where Zr had 6 S at 2.57 Å, and lies 0.4 Å off the site, and two S have formed a bond of 2.21 Å.", "No starting structure put a second hole into the first one's distortion, so a state with two may lie lower than any here, which would deepen its level or add one.", "A charge of 0 came out stable in r²SCAN, and here its energy is only an estimate, so the level that skips it may be false.", "The level (+1/−1) lies so near the valence-band top that the charge +1 may not be stable."]}, "run_times": {"this_property": ["Our DFT code, r²SCAN single point, 2 runs (6 atoms): 6 s (72 k-points) and 8 s (400 k-points) on 4 vCPUs (AMD EPYC).", "Our DFT code, r²SCAN single point with band energies, 4 runs (6 atoms): from 6 s (72 k-points, bands at 24 k-points) to 9 s (72 k-points, bands at 64 k-points) on 4 vCPUs (AMD EPYC), summing to 30 s.", "Our DFT code, HSE06 single point with band energies (6 atoms, 192 k-points, bands at 1 k-point): 22 s on 16 vCPUs (AMD EPYC).", "Our DFT code, r²SCAN DFPT Γ-point phonons, permittivity and Born charges with their ground state (6 atoms, 192 k-points, 576-point k-mesh for the density and further k-points of its own for the field's response): 22 s on 16 vCPUs (AMD EPYC).", "pydefect, finite-size charge corrections, 14 runs: 2 to 3 s each on 4 vCPUs (AMD EPYC), summing to 38 s.", "Its runs, timed or not, include those on the perfect crystal, and the semilocal search for the defect's structures."]}}